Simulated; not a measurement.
{"material": "amorphous Ta₅₁Ni₄₉", "nominal_atomic_percent": {"Ni": 49.0, "Ta": 51.0}, "how_its_cells_were_made": "The learned potential PET-MAD-S 1.6 cooled 6 melts of about 100 atoms (starting temperature 2100 to 2500 K) at 17 to 20 K/ps, with its pressure corrected to DFT's, to 45% of their starting temperature, and then to 300 K in a few ps. VASP, in r²SCAN at one k-point, without spin, then relaxed each glass's atoms and volume at 0 K. So fast a quench leaves more disorder than a real glass has, and the composition may really crystallise or unmix.", "cell": "Number 6 of 6. One cell's values scatter about the glass's.", "atoms_in_the_cell": {"Ni": 50, "Ta": 52}, "structure": {"method": "A learned potential's quench, relaxed in r²SCAN by VASP.", "cubic_cell_side_angstrom": 11.384, "positions_angstrom": {"Ni": [[1.4, 0.71, 0.27], [3.39, 3.89, 7.83], [3.88, 8.45, 1.29], [9.99, 8.42, 5.06], [5.15, 5.22, 7.01], [4.46, 10.48, 2.58], [6.11, 6.99, 1.73], [7.18, 5.54, 8.44], [5.32, 7.51, 10.88], [10.7, 9.95, 6.9], [1.17, 8.91, 8.7], [8.87, 1.96, 5.89], [11.01, 0.63, 5.42], [4.55, 5.54, 9.52], [6.32, 8.62, 5.74], [2.06, 10.56, 2.09], [3.83, 2.13, 4.72], [8.6, 10.45, 8.29], [9.18, 9.83, 3.21], [10.65, 4.74, 9.48], [4.89, 0.68, 9.14], [6.08, 4.5, 1.86], [7.27, 5.97, 5.99], [9.33, 1.02, 9.58], [5.27, 8.49, 3.5], [0.47, 6.62, 9.16], [8.17, 11.16, 1.39], [11.05, 7.28, 6.99], [3.43, 11.37, 7.12], [3.39, 6.79, 3.31], [2.2, 0.26, 4.7], [5.67, 3.66, 5.09], [5.06, 9.64, 9.84], [10.13, 8.73, 8.81], [0.69, 5.17, 5.96], [6.69, 0.93, 5.44], [5.85, 0.63, 1.3], [9.31, 6.45, 11.3], [9.26, 6.55, 8.97], [1.08, 0.18, 7.58], [2.7, 10.66, 9.31], [6.84, 10.61, 3.44], [1.74, 2.92, 3.85], [1.65, 9.69, 11.25], [0.88, 3.9, 7.9], [2.83, 9.21, 3.9], [7.18, 3.59, 6.92], [9.59, 4.19, 0.18], [9.18, 10.28, 10.71], [3.6, 8.97, 7.94]], "Ta": [[3.96, 3.97, 2.93], [5.68, 3.35, 9.09], [8.31, 5.64, 2.07], [5.51, 7.41, 8.18], [1.89, 2.22, 6.37], [7.75, 7.97, 3.86], [7.6, 8.52, 9.77], [7.5, 1.33, 7.88], [8.43, 7.95, 7.02], [6.1, 9.5, 0.97], [1.8, 9.52, 6.32], [3.85, 11.11, 0.07], [11.06, 8.18, 10.93], [5.74, 5.96, 4.08], [7.57, 2.79, 1.01], [8.46, 3.39, 9.63], [0.04, 11.03, 9.72], [6.06, 10.22, 7.64], [0.51, 5.66, 0.42], [4.75, 10.69, 5.04], [1.26, 5.29, 3.13], [4.04, 7.73, 5.63], [3.4, 1.27, 2.43], [9.9, 1.37, 0.6], [9.47, 4.73, 7.17], [4.62, 2.78, 0.25], [10.91, 10.3, 1.33], [10.61, 1.91, 7.73], [9.09, 1.11, 3.39], [0.5, 1.19, 2.76], [2.38, 6.58, 7.58], [2.83, 7.7, 10.26], [10.49, 7.4, 2.52], [6.93, 0.38, 10.45], [6.1, 1.91, 3.28], [8.59, 10.65, 5.67], [2.67, 1.79, 9.32], [2.28, 4.66, 9.88], [0.21, 9.98, 4.02], [6.75, 5.48, 10.96], [1.16, 7.36, 4.84], [10.85, 3.18, 5.04], [3.6, 5.76, 0.85], [3.19, 4.9, 5.47], [1.85, 3.27, 0.99], [8.06, 3.81, 4.23], [1.6, 7.97, 1.82], [9.86, 5.9, 4.74], [4.83, 1.95, 6.88], [0.17, 2.68, 10.28], [8.46, 8.47, 1.05], [10.37, 3.67, 2.39]]}}, "density": {"method": "The volume that VASP's r²SCAN gave after the learned potential's quench.", "known_error": "Against 31 measured amorphous metals it was 3% high on average, and its root-mean-square error in a change was 9%.", "g_per_cm3": 13.9}, "resistivity": {"method": "Calculated by the Kubo–Greenwood formula, in r²SCAN without spin, by our plane-wave PAW DFT code, at 500 eV on a shifted 3×3×3 mesh. The formula's delta function is broadened to a half-width of 0.1 eV at 1/e of its height. The conductivity is averaged over the axes. The structure is VASP's relaxed one, with no thermal motion, so the temperature enters only by the Fermi function. Spin–orbit coupling, localisation beyond the cell, and a real sample's impurities, voids and surfaces are left out.", "known_error": "It narrowly missed our bar on 93 measured amorphous metals with under 40% of Mn, Fe and Co. It was about 10% low on average, and the root-mean-square error of the logarithm was 26% (32% among films), against 53% for one constant. By a split made afterwards, the 71 that are based on transition metals give 21% against 28%, with 83% of clearly different pairs in the right order, where our bar is 85%. All ten that measure over 300 µΩ cm came out at 0.4 to 0.7 of that. Only one of the 93 held nitrogen, and none was a boride or phosphide of an early transition metal.", "at_300_k_microohm_cm": 147.0, "at_other_broadenings_microohm_cm": {"0.05 eV": 156.0, "0.2 eV": 144.0, "0.4 eV": 140.0}, "notes_on_the_results": {"cautions": ["Among the checked alloys that were calculated at 100 to 200 µΩ cm, one constant did as well as this method (22%), so a small difference from another such alloy may not be real."]}}, "density_of_states": {"method": "Our sums over the same levels, in r²SCAN without spin, by our plane-wave PAW DFT code, each broadened by exp(−x²/s²) with s = 0.15 eV, and counting both spins.", "known_error": "It wasn't checked against measurements. A measured Sommerfeld coefficient is larger than the bare one, by the electrons' coupling to vibrations and spins.", "at_the_fermi_level_per_ev_and_atom": 0.84}, "run_times": ["r²SCAN ground state and Kubo–Greenwood sums in our DFT code (102 atoms): 323 s on 16 vCPUs (AMD EPYC)."]}